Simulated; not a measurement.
{"material": "amorphous Ge₃₁Se₅₂Te₁₇", "nominal_atomic_percent": {"Ge": 31.0, "Se": 52.0, "Te": 17.0}, "how_its_cells_were_made": "A learned potential (a NEP) cooled 6 melts of about 100 atoms (starting temperature 1200 K) at 0.7 K/ps, under 0.3 GPa, and another, PET-MAD, annealed them. VASP, in r²SCAN+rVV10 without spin, then relaxed each glass's atoms and volume at 0 K. The melts were cooled under a load, which was chosen to bring six trial glasses near their measured densities. So fast a quench leaves more disorder than a real glass has, and the composition may really crystallise or unmix.", "cell": "Number 3 of 6. One cell's values scatter about the glass's.", "atoms_in_the_cell": {"Ge": 31, "Se": 52, "Te": 17}, "structure": {"method": "A learned potential's quench, last relaxed in r²SCAN+rVV10 by our DFT code.", "cubic_cell_side_angstrom": 14.531, "positions_angstrom": {"Ge": [[8.88, 2.19, 10.22], [0.42, 3.54, 4.99], [14.07, 1.56, 2.43], [13.27, 9.4, 11.54], [12.44, 14.06, 0.63], [1.83, 9.34, 3.33], [0.83, 3.62, 1.74], [1.96, 1.21, 10.15], [5.51, 2.13, 6.3], [3.94, 0.56, 8.86], [7.23, 3.18, 3.4], [5.66, 7.39, 10.83], [6.04, 11.94, 0.54], [5.31, 10.72, 4.04], [13.5, 10.45, 5.59], [9.45, 3.36, 13.61], [6.21, 0.9, 0.24], [13.02, 6.44, 3.44], [10.65, 12.73, 6.82], [10.73, 8.49, 9.15], [11.7, 11.72, 3.4], [8.92, 6.42, 0.88], [6.48, 8.65, 13.65], [12.21, 5.7, 9.03], [3.96, 11.72, 9.59], [1.22, 2.48, 12.91], [1.28, 10.91, 10.88], [14.15, 3.43, 8.48], [12.68, 1.41, 11.64], [1.11, 7.48, 0.9], [9.01, 1.64, 6.43]], "Se": [[14.29, 11.25, 12.64], [11.76, 9.46, 4.2], [14.13, 4.99, 10.27], [10.28, 6.37, 10.15], [8.57, 3.33, 8.11], [12.78, 4.11, 4.25], [0.17, 1.18, 4.71], [10.52, 5.8, 2.62], [6.89, 9.39, 11.42], [3.49, 10.48, 11.59], [6.12, 4.16, 5.26], [5.42, 6.59, 13.11], [9.41, 2.66, 4.27], [5.72, 1.56, 2.5], [2.99, 7.47, 2.36], [8.35, 8.72, 0.62], [1.11, 4.51, 6.99], [4.82, 9.93, 0.25], [6.89, 12.03, 2.77], [2.31, 3.43, 11.0], [2.16, 4.27, 3.58], [9.07, 9.38, 7.79], [4.52, 13.74, 0.16], [5.5, 2.3, 12.89], [11.12, 10.05, 10.93], [9.97, 5.79, 13.46], [11.37, 11.94, 1.1], [1.69, 12.56, 9.2], [10.73, 3.21, 11.42], [2.56, 3.22, 0.18], [3.5, 1.51, 5.23], [3.12, 11.35, 3.25], [12.55, 11.43, 7.57], [11.1, 0.56, 6.95], [7.08, 0.3, 6.23], [1.41, 0.2, 12.23], [14.01, 5.63, 1.19], [11.89, 3.68, 7.82], [7.38, 3.39, 11.96], [13.39, 7.34, 12.75], [9.81, 12.59, 4.58], [12.52, 7.69, 7.75], [0.09, 9.48, 1.69], [4.82, 10.14, 7.98], [0.26, 14.21, 1.09], [7.04, 6.06, 9.46], [0.08, 1.14, 8.64], [0.18, 9.21, 9.66], [13.53, 2.96, 13.45], [11.65, 14.09, 12.97], [11.74, 1.31, 2.06], [4.96, 2.66, 8.54]], "Te": [[14.15, 12.38, 4.0], [6.95, 4.77, 1.35], [7.9, 12.27, 13.27], [9.42, 14.26, 10.34], [8.9, 11.97, 8.66], [5.92, 8.18, 3.88], [9.24, 6.33, 4.83], [6.54, 7.28, 7.23], [8.63, 8.92, 4.31], [8.67, 0.17, 14.33], [6.25, 11.51, 6.35], [3.24, 13.94, 6.6], [1.42, 7.24, 12.86], [3.34, 7.65, 9.57], [5.55, 13.63, 10.23], [3.99, 6.2, 7.3], [0.96, 8.76, 5.76]]}}, "density": {"method": "The volume that VASP's r²SCAN+rVV10 gave after the learned potential's quench.", "known_error": "It was about 4% under the measured density in 32 chalcogenide glasses and films.", "g_per_cm3": 4.62}, "thermal_conductivity": {"method": "Calculated by the harmonic theory of Allen and Feldman, in r²SCAN+rVV10 without spin, by our plane-wave PAW DFT code. That relaxed the cell's atoms again at its volume, to 0.003 eV/Å, and found its force constants by perturbation theory, at 300 eV and Γ. They were interpolated to 4×4×4 wavevectors, with the long-ranged forces of the Born charges. A mode's diffusivity sums its couplings to the others by the heat flux, and we gave that sum's delta function a Gaussian's standard deviation of 0.38 meV, which is four spacings of the lower half of the modes. The modes have Bose–Einstein statistics, and the structure is frozen at every temperature. Anharmonicity, the long free paths of sound waves, any electrons' heat and a film's interfaces are left out.", "known_error": "It usually reads low, and it failed its check on changes. For about 35 chalcogenide glasses and films at room temperature, it gave a median of about 0.75 of the measured value, and 0.6 to 1.15 for eight in ten. Most bulk selenides read about 0.7, as did Ge₂Sb₂Te₅, the best-measured film, while one laboratory's films and two Te-rich glasses mostly read high. It followed the changes among bulk Ge–Ga–Se glasses, but among like tellurides it did worse than assuming none. Other temperatures are unchecked, and many such glasses soften or crystallise below 600 K.", "at_300_k_w_per_m_k": 0.15, "along_x_y_and_z_at_300_k_w_per_m_k": [0.129, 0.149, 0.172], "by_temperature_w_per_m_k": {"100 K": 0.135, "150 K": 0.143, "200 K": 0.147, "250 K": 0.149, "300 K": 0.15, "400 K": 0.151, "500 K": 0.152, "600 K": 0.152}}, "dielectric_response": {"method": "Perturbation theory in r²SCAN+rVV10 by our DFT code, on one shifted k-point, with the ions' part from the harmonic modes at Γ. One soft mode can dominate that part in a cell.", "known_error": "These weren't checked against measurements, and defect levels in a quenched cell's gap can inflate them. In 99 chalcogenide cells the electronic constant was a median 6% above that of a method in VASP, and the static one 9%. In this cell, the program warned that the k-points may be too few for this response.", "electronic_dielectric_constant": 8.45, "static_dielectric_constant": 12.0, "mean_born_charges_e": {"Ge": 2.39, "Se": -1.38, "Te": -0.15}}, "run_times": ["r²SCAN+rVV10 relaxation, perturbation theory with a field and Allen–Feldman sums in our DFT code (100 atoms): 1,088 s on 16 vCPUs (AMD EPYC)."]}